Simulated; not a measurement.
{"subject": "Diffusion of one Ir adatom on Pd(111)", "series": ["Adatoms on Pd(111), in which the adatom changes", "Ir adatoms on metals' close-packed faces, in which the substrate's metal changes"], "substrate": "The cell has Pd₆₄ and one adatom, in 10.96 × 10.96 Å at 60°, and is 22.1 Å high. It was cut from the fcc crystal (a = 3.875 Å in PBEsol), with close-packed rows along x, and its lowest 32 atoms are held. The clean slab was relaxed in each semilocal method, also from one random shake, which found nothing lower by over 0.02 eV. No other reconstruction was tried, whatever the real face does.", "method": {"PBEsol": "Plane-wave PAW in the DFT code, with a cutoff of 420 eV (the middle of a smooth one), 3 × 3 k-points centred on Γ, Gaussian smearing of 0.15 eV extrapolated to zero, and a dipole correction. Spin is collinear, with a free moment. Each site and saddle is converged to 0.03 eV/Å on DFT's own forces, and each saddle's DFT curvature along its path is negative or nearly zero, unless a doubt says otherwise. Forces had an SCF tolerance of 1e-6 eV an atom, which is looser than the default. Each energy had the default, and the program's search for lower electronic states. In a magnetic slab that search keeps the order of the slab's moments.", "r²SCAN+rVV10": "Converged in the same way at its own lattice constant (+0.4%), with a cutoff of 570 eV. PBEsol's points didn't give its barriers, so it had a search of its own, from those paths.", "RPBE": "Converged in the same way at its own lattice constant (+2.7%), with a cutoff of 420 eV. Its points began at PBEsol's, and it had no search of its own for other sites or paths.", "search": "The learned potential PET-MAD-S v1.6.0, corrected to this case's 10 PBEsol points, proposed the structures. From 6 unlike places it found 2 sites and traced 2 paths between sites, and 4 exchanges with one surface atom, of which DFT followed the lowest if it came within about 0.6 eV of the hops. Every energy here is DFT's, but which sites a saddle joins, and the stability of each point in other directions, rest on that corrected potential. An exchange that DFT didn't follow can still end far below the adatom's lowest site.", "left_out": "The energies have no zero-point or thermal part, and no spin–orbit coupling. The cell is neutral, and the surface has no defects but those named."}, "known_errors": ["Against 87 measured barriers on flat faces, mostly of metals, r²SCAN+rVV10's median error is 26% (0.08 eV), more often too high than too low, which misses our mark of 20%. Between cases that share an adatom or a substrate and differ by over 0.1 eV, it has the right order in 169 of 186 pairs, with a mean error of 47% of the mean difference. The measurements have errors too, and those of different laboratories sometimes differ severalfold. On the 67 that all three have, the median errors are 25% in r²SCAN+rVV10, 26% in PBEsol and 19% in RPBE.", "Against 26 measured adsorption energies of metal atoms, nearly all on metals, r²SCAN+rVV10's median error is 26% (0.53 eV; always guessing the measured median gives 15%), and it binds too strongly in 21. That misses our mark of 10%.", "A harder search from other starts, begun on another potential, was made for 24 random cases of this sort. It changed none of 31 barriers by over 0.03 eV, and 2 more had a value in only one of the searches. Rearranged structures are only met by chance, and it met one over 0.1 eV below the usual search's lowest in 1 of those cases. In one its lowest site was 1.6 eV (20%) higher.", "In 15 random cases on flat metals, two more layers with a finer k-mesh and more vacuum changed barriers by a mean of 0.01 eV (2% of their mean size) and at most 0.03 eV, and adsorption energies by a mean of 0.04 eV (1% or less of their mean size) and at most 0.14 eV. In 1 case the larger cell gave no barrier. In one more the two cells' lowest sites were unlike structures, 2.8 eV apart.", "In 11 random cases on flat metals, a wider cell changed barriers by a mean of 0.01 eV (3% of their mean size) and at most 0.07 eV, and adsorption energies by a mean of 0.04 eV (1% of their mean size) and at most 0.11 eV. In one more the two cells' lowest sites were unlike structures, 1.1 eV apart."], "meanings": "An adsorption energy is from the clean slab and the free atom, and is negative where the atom binds. A barrier for hopping is the highest saddle on the lowest route that was found from the adatom's lowest site to a copy of it, less that site's energy. A structure counts as rearranged, and not as a site, if an atom of the slab has left its place, or if the adatom lies over 2 Å below where it would touch the slab from above (by covalent radii).", "doubts": ["Some of these results are doubtful; see the notes after them."], "energies_eV": {"barrier for hopping, in the easiest direction": {"PBEsol": 0.111, "r²SCAN+rVV10": 0.12, "RPBE": 0.108}, "adsorption energy": {"PBEsol": -5.146, "r²SCAN+rVV10": -4.542, "RPBE": -3.794}}, "agreement_between_methods": ["The barrier for hopping spans 0.012 eV among these 3 methods, or 11% of their mean size.", "The adsorption energy spans 1.352 eV among these 3 methods, or 30% of their mean size.", "They agree on the sign of each energy that more than one of them gives."], "rates_per_second": {"about": "At 25, 100, 250 and 400 °C, for crossing one copy of that saddle from the site that its barrier counts from, by transition-state theory with no tunnelling or recrossing. Every method takes PBEsol's prefactors, which treat the adatom alone, on a held slab, as a quantum harmonic oscillator. The prefactors haven't been checked against measurements, and an error of 0.1 eV in a barrier changes a rate 49-fold at 25 °C and 5.6-fold at 400 °C.", "hopping, in the easiest direction": {"prefactor": "2.2e12, 2.2e12, 2.2e12, 2.2e12 (from vibrations of 2.7, 2.7 and 4.3 THz at the site, and 3.4 and 4.3 THz across the saddle)", "note": "The barrier is under 3 kT from 250 °C in PBEsol, r²SCAN+rVV10 and RPBE. The motion is then no longer by separate hops, and the rate is only a scale.", "PBEsol": "2.9e10, 7.0e10, 1.9e11, 3.2e11", "r²SCAN+rVV10": "2.1e10, 5.3e10, 1.5e11, 2.8e11", "RPBE": "3.3e10, 7.7e10, 2.0e11, 3.4e11", "fastest_over_slowest": "1.6, 1.5, 1.3, 1.2"}}, "routes_in_PBEsol": {"barrier for hopping, in the easiest direction": "Routes of this height span the whole plane. On the corrected potential one of them has 2 moves, of 1.6 and 1.6 Å, and advances by (-2.7, 0.0) Å."}, "sites_and_saddles_in_PBEsol": {"lowest site": {"place": "an fcc hollow (above no atom of the second layer)", "nearest_neighbours_A": "2 Pd at 2.43, 1 Pd at 2.44", "height_over_the_clean_slab's_outermost_atom_A": 1.74, "most_displaced_atom_of_the_slab": "Pd, by 0.14 Å", "adatom's_Bader_charge_e": 0.01, "adatom's_Hirshfeld_moment_muB": 1.38, "cell's_moment_muB": 8.37, "change_in_the_work_function_eV": -0.3, "atoms_around_the_adatom_A": "Ir 0.00 0.00 0.00; Pd -1.49 -0.86 -1.72; Pd 1.49 -0.86 -1.72; Pd 0.00 1.72 -1.72; Pd 0.00 -3.16 -1.72; Pd 2.74 1.58 -1.72; Pd -2.74 1.58 -1.72"}, "saddle of the hop": {"energy_over_the_lowest_site_eV": 0.111, "place": "0.2 Å from a bridge", "nearest_neighbours_A": "2 Pd at 2.40, 1 Pd at 2.61", "height_over_the_clean_slab's_outermost_atom_A": 1.71, "most_displaced_atom_of_the_slab": "Pd, by 0.23 Å", "adatom's_Bader_charge_e": 0.0, "adatom's_Hirshfeld_moment_muB": 1.54, "cell's_moment_muB": 9.44, "change_in_the_work_function_eV": -0.28, "adatom's_rough_share_of_the_motion_along_the_path": 0.79, "atoms_around_the_adatom_A": "Ir 0.00 0.00 0.00; Pd 0.61 -1.49 -1.78; Pd -0.98 1.27 -1.78; Pd 1.81 1.05 -1.55; Pd -2.14 -1.23 -1.58; Pd 3.29 -1.31 -1.70; Pd 0.51 3.50 -1.70; Pd 0.50 0.29 -3.91; Pd -0.88 -3.71 -1.70; Pd -3.65 1.10 -1.70"}, "other site 1": {"energy_over_the_lowest_site_eV": 0.031, "place": "an hcp hollow (above an atom of the second layer)", "nearest_neighbours_A": "3 Pd at 2.44", "height_over_the_clean_slab's_outermost_atom_A": 1.77, "most_displaced_atom_of_the_slab": "Pd, by 0.12 Å", "adatom's_Bader_charge_e": 0.02, "adatom's_Hirshfeld_moment_muB": 1.79, "cell's_moment_muB": 12.67, "change_in_the_work_function_eV": -0.3, "atoms_around_the_adatom_A": "Ir 0.00 0.00 0.00; Pd 0.00 -1.70 -1.75; Pd -1.47 0.85 -1.75; Pd 1.47 0.85 -1.75; Pd -2.75 -1.59 -1.75; Pd 0.00 3.17 -1.75; Pd 2.75 -1.59 -1.75; Pd 0.00 0.00 -3.97"}}, "in_the_other_searches": {"r²SCAN+rVV10": {"lowest site": {"place": "an hcp hollow (above an atom of the second layer)", "nearest_neighbours_A": "3 Pd at 2.45", "size_of_the_adatom's_moment_muB": 2.21}, "saddle of the easiest hop": {"place": "a bridge", "nearest_neighbours_A": "2 Pd at 2.42, 1 Pd at 2.70, 1 Pd at 2.89", "size_of_the_adatom's_moment_muB": 2.14}}}, "clean_surface": {"work_function_eV": {"PBEsol": 5.4, "r²SCAN+rVV10": 5.29, "RPBE": 5.04}, "top_layer's_d_band_centre_from_the_Fermi_level_eV": {"PBEsol": {"Pd": -1.79}}, "largest_Hirshfeld_moment_of_an_atom_muB": {"PBEsol": 0.0, "r²SCAN+rVV10": 0.5, "RPBE": 0.41}}, "free_atom": {"moment_muB": {"PBEsol": 3.0, "r²SCAN+rVV10": 3.0, "RPBE": 3.0}}, "notes_on_the_results": {"doubts": ["The clean slab is magnetic in r²SCAN+rVV10 (up to 0.50 μB on an atom) and RPBE (up to 0.41 μB on an atom), but not in PBEsol. That magnetism may be an error of the functional, which its values then carry."]}, "run_times": ["r²SCAN+rVV10 relaxation of a bulk metal in the DFT code (1 atoms): 9 s on 8 vCPUs (AMD EPYC).", "r²SCAN+rVV10 relaxation of a clean slab (64 atoms): 696 s on 16 vCPUs (AMD EPYC).", "PBEsol relaxation of a bulk metal in the DFT code (1 atoms): 7 s on 8 vCPUs (AMD EPYC).", "PBEsol relaxation of a clean slab, 2 runs (64 atoms): 76 to 222 s each on 16 vCPUs (AMD EPYC).", "search for sites and paths on the learned potential PET-MAD-S v1.6.0 (65 atoms): 173 s on 8 vCPUs (Intel Xeon).", "PBEsol single points that steer the search in the DFT code, 3 runs (65 atoms): 98 to 193 s each on 16 vCPUs (AMD EPYC, Intel Xeon).", "search for sites and paths on the learned potential PET-MAD-S v1.6.0, corrected to the DFT points so far, 5 runs (65 atoms): 105 to 344 s each on 8 vCPUs (AMD EPYC).", "PBEsol points that settle a minimum, and its search for lower states, in the DFT code, 2 runs (65 atoms): 332 to 365 s each on 16 vCPUs (AMD EPYC).", "PBEsol points that settle a saddle, and its search for lower states, in the DFT code (65 atoms): 389 s on 16 vCPUs (Intel Xeon).", "PBEsol single point of a clean slab, with the search for lower states, in the DFT code (64 atoms): 229 s on 16 vCPUs (AMD EPYC).", "PBEsol states of a free atom in the DFT code (1 atoms): 30 s on 8 vCPUs (AMD EPYC).", "PBEsol single points for the adatom's vibrations in the DFT code, 2 runs (65 atoms): 355 to 564 s each on 16 vCPUs (AMD EPYC, Intel Xeon).", "r²SCAN+rVV10 single point of a clean slab, with the search for lower states, in the DFT code (64 atoms): 350 s on 16 vCPUs (AMD EPYC).", "r²SCAN+rVV10 states of a free atom in the DFT code (1 atoms): 242 s on 8 vCPUs (AMD EPYC).", "r²SCAN+rVV10 points that settle a minimum, and its search for lower states, in the DFT code, 2 runs (65 atoms): 796 to 1,049 s each on 16 vCPUs (Intel Xeon).", "r²SCAN+rVV10 points that settle a saddle, and its search for lower states, in the DFT code (65 atoms): 1,338 s on 16 vCPUs (Intel Xeon).", "r²SCAN+rVV10 single points that steer the search in the DFT code (65 atoms): 575 s on 16 vCPUs (AMD EPYC 9755).", "RPBE relaxation of a bulk metal in the DFT code (1 atoms): 12 s on 8 vCPUs (AMD EPYC).", "RPBE relaxation of a clean slab, 2 runs (64 atoms): 30 to 203 s each on 16 vCPUs (AMD EPYC).", "RPBE single point of a clean slab, with the search for lower states, in the DFT code (64 atoms): 193 s on 16 vCPUs (AMD EPYC).", "RPBE states of a free atom in the DFT code (1 atoms): 49 s on 8 vCPUs (AMD EPYC).", "RPBE points that settle a minimum, and its search for lower states, in the DFT code, 2 runs (65 atoms): 335 to 612 s each on 16 vCPUs (AMD EPYC, Intel Xeon).", "RPBE points that settle a saddle, and its search for lower states, in the DFT code (65 atoms): 538 s on 16 vCPUs (Intel Xeon)."]}